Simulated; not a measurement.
{"property": "binding of a point defect to a dislocation", "host": "GaAs", "host_structure": "zinc-blende", "dislocation": "perfect 60° dislocation", "burgers_vector": "1/2⟨110⟩, 4.01 Å long", "line": "⟨110⟩", "glide_plane": "{111}", "core": "Ga core", "form": "glide set, with a 5/7 ring and a single period (rings as seen along the line)", "defect": "Ge in place of Ga", "series": ["Substitutes for Ga, and its vacancy, at the perfect 60° dislocation (Ga core) in GaAs, by defect", "Ge in place of Ga at the dislocations of GaAs, by dislocation"], "definition": "The defect's energy in the perfect crystal less that at its best place found at the core, each over the same cell without it, so that a positive value means attraction. The defect is defined by the atoms added and removed, and may take any shape. The main value has the Fermi level at the middle of each method's own gap, and on each side the charge that HSE06 makes stable there, among those found. The cores' own bands keep their filling.", "cell": "A periodic cell of 576 atoms, 16.0 Å long along the line, has two straight dislocations of opposite sign. Each lies 20 Å from the nearest other, and the cell was strained to cancel its mean stress, except along the line. They were begun undissociated, and the cell is too small for widely split partials. The two cores are chemically unlike, and can carry opposite charges, which shifts each one's electrostatic potential. One dislocation takes the defect.", "method": "Plane-wave PAW DFT in our DFT code, at 0 K, with no vibrations or spin–orbit coupling. Every run has a cutoff of 330 eV (the middle of its fade, and below the program's default for many elements), with our DFT code's larger frozen core for As, and Gaussian smearing of 0.01 eV. r²SCAN relaxed the structures, at its own lattice. The values in HSE06 and a dielectric-dependent r²SCAN hybrid (8.6% exact exchange, which is 1/ε∞ in r²SCAN) are single points on those. Each supercell's energy follows our DFT code's search for lower electronic states, magnetic ones included. The reference is a perfect supercell of 576 atoms with the same length along the line. Forces are under 0.02 eV/Å, at the k-point (¼, ¼, ¼). Charged cells have Kumagai and Oba's correction, with r²SCAN's static permittivity (a mean of 13.7), and the two cells are aligned by the potential at the atoms farthest from the cores. A charge counts only where our own test finds its carriers bound to the defect, and not spread through the cell or along a core. A carrier that only a hybrid's own relaxation would trap is missed.", "search": "At the core the learned potential PET-MAD made 56 relaxations, from unlike sites and from random leaps. At each charge of the main search another learned potential relaxed 33 starts. DFT relaxed 26 structures: the lowest of those and some sites picked for their strain or bonding, and at other charges its own lowest and some with a bond opened. The perfect crystal was searched likewise, with 6 in DFT.", "known_errors": "This kind of calculation missed its small check against measurements. In Si, r²SCAN binds neutral O 44% and neutral B 90% more strongly than measured, and neutral Au 53% more weakly, though measurements average over sites. A weaker check of sites, mostly against images of nitride alloys, passed with 9 of 10: in eight cases in GaN, AlN and diamond (four from one experiment) r²SCAN puts the solute on the observed side of the core, as its size alone would, and in GaN it picks the dislocation that gathers more Al, but not the one that gathers more Mg. Binding energies in other hosts, and the charge levels, are unchecked. In 15 repeats, a cell with 1.8 times the atoms changed r²SCAN's binding by 0.025 eV (3%) on average, and by up to 0.08 eV (20%) for a charged dopant in GaAs. In 5, a longer line changed it by 0.016 eV (1%) on average. In 29 random cases, two searches from different seeds, one twice as wide and neither with exchanges of atoms, gave main values within 0.05 eV in 25. For a vacancy and an interstitial in SiC they differed by 0.6 and 0.7 eV (19 and 66%). In 6 cases the energy at some charge differed by over 0.1 eV, so the other charges and the levels are less sure. On 67 bindings in 14 semiconductors, r²SCAN in VASP differed by 0.024 eV (2%) on average, and at most by 0.18 eV (43%), for Cu in InP. That leaves out five in which VASP ended in another spin state, and those in which it gave no value. In 58 tests of r²SCAN, PBEsol and RPBE on small cells, these settings gave forces within 0.5% of those at 600 eV with the default cores.", "doubts": ["A charged defect's binding here includes the electrostatic potential of a charged line, which depends on the distance to the other core, and in a real crystal on its screening."], "charge": {"at_the_core": -1, "in_the_perfect_crystal": 1}, "binding_energy_eV": {"r²SCAN": 0.7, "HSE06": 0.63, "dielectric-dependent r²SCAN hybrid": 0.71}, "agreement": "All find attraction. They span 0.08 eV, or 12% of their mean size.", "by_charge": {"+1": {"r²SCAN at the core": "3 As + 1 Ga at 2.43–2.48 Å, 0.0 μB", "r²SCAN in the perfect crystal": "4 As at 2.46 Å, 0.0 μB", "binding_eV": {"r²SCAN": 0.28, "HSE06": 0.28}}, "0": {"r²SCAN at the core": "2 As + 2 Ga at 2.41–2.73 Å, 1.0 μB", "r²SCAN in the perfect crystal": "4 As at 2.51–2.52 Å, 1.0 μB, and metastable, as freeing carriers to a band gains 0.29 eV"}, "−1": {"r²SCAN at the core": "2 As + 2 Ga at 2.42–2.63 Å, 0.0 μB", "r²SCAN in the perfect crystal": "4 As at 2.53–2.54 Å, 0.0 μB, and metastable, as freeing carriers to a band gains 0.75 eV"}, "−2": {"r²SCAN at the core": "1 Ga + 3 As at 2.41–2.48 Å, 1.0 μB, but not stable while the clean core is neutral, so the core itself may hold these carriers", "r²SCAN in the perfect crystal": "not calculated"}, "−3": {"r²SCAN at the core": "1 Ga + 3 As at 2.42–2.49 Å, 0.0 μB, but not stable while the clean core is neutral, so the core itself may hold these carriers", "r²SCAN in the perfect crystal": "not calculated"}}, "charge_levels": {"about": "Transitions between the charges that count, in eV above the perfect crystal's valence edge, so with no shallow, hydrogen-like ones. HSE06 has only the charges that r²SCAN makes stable in or near its gap, at the core or in the crystal. The core's are given only within the window in which the clean core stays neutral, as judged by the clean array's bands and by opening or forming a bond to trap two carriers, with like trials of one.", "r²SCAN": {"crystal's_gap": 0.96, "in_the_perfect_crystal": "none found", "window": [0.16, 0.72], "at_the_core": {"+1/−1": 0.27}, "binding_eV_with_the_Fermi_level_at_the_window's_ends": [0.28, 1.18]}, "HSE06": {"crystal's_gap": 1.36, "in_the_perfect_crystal": "none found", "window": [0.17, 1.08], "at_the_core": {"+1/−1": 0.51}, "binding_eV_with_the_Fermi_level_at_the_window's_ends": [0.28, 1.43]}}, "by_place": {"about": "r²SCAN's binding at each unlike place that it relaxed, with the charge +1 there and in the perfect crystal. It leaves out 2 where the defect didn't hold that charge or the other dislocation changed, which may be lower.", "columns": ["x from the core's middle (Å)", "y", "the clean site's volume (% over the crystal's)", "nearest atoms", "binding (eV)"], "rows": [[2.1, 0.8, -1.6, "3 As + 1 Ga at 2.43–2.48 Å", 0.28], [1.7, 4.0, -6.6, "4 As at 2.40–2.46 Å", 0.28], [-9.5, -9.4, 0.2, "4 As at 2.45–2.47 Å", 0.03, "between the dislocations"], [-0.1, 1.0, 16.6, "2 As + 1 Ga at 2.37–2.51 Å", -0.06]]}, "structures_in_r²SCAN": {"about": "Of the main states. Atoms are given in Å from the guest, with z along the line, and at the core y normal to {111}. The crystal's nearest neighbours are 2.45 Å apart. A Löwdin charge depends on its basis, and suits only a comparison of the two places.", "clean_core": {"period_ang": 4.01, "in_8.02_ang_of_line": {"rings_of_3_4_5_or_7_atoms": {"5": 2, "7": 6}, "atoms_without_their_four_usual_neighbours": {"Ga bonded to 2 As and 1 Ga": 2, "Ga bonded to 3 As and 1 Ga": 2}}, "shortest_and_longest_bonds_ang": {"Ga–As": [2.38, 2.65], "Ga–Ga": [2.42, 2.42]}, "least_and_greatest_bond_angle_deg": [93, 143]}, "at_the_core": {"ang_from_the_core's_middle": 1.0, "side": "the extra half-plane's (compressed)", "clean_site's_Voronoi_volume_percent_over_the_crystal's": 16.6, "clean_site's_neighbours": {"As": 2, "Ga": 1}, "electron's_potential_energy_at_the_clean_site_over_the_far_atoms'_eV": -0.15, "nearest_atoms": "2 As + 2 Ga at 2.42–2.63 Å", "ang_off_its_site": 0.92, "host_atoms_that_moved_over_0.3_bonds": 0, "Lowdin_charge_e": 0.03, "moment_added_to_the_cell_muB": 0.0, "charge_correction_eV": 0.06, "atoms": ["Ge 0.00 0.00 0.00", "As -0.44 2.37 0.11", "As -2.02 -1.16 0.67", "Ga 2.12 -0.16 1.35", "Ga 0.06 -0.11 -2.63", "Ga 2.43 -0.25 -2.57", "As 3.33 -1.21 -0.53", "Ga -3.28 -0.43 -1.40", "Ga 1.84 3.09 -0.16", "Ga -1.32 -3.58 0.95", "Ga -1.52 3.08 -1.92", "As 2.84 2.16 1.80", "As -1.96 -1.23 -3.30", "Ga -1.55 3.06 2.14", "Ga -3.22 -0.35 2.61", "As 2.90 2.15 -2.18", "As -0.38 2.10 -3.83", "As 0.07 -4.29 -0.97"]}, "in_the_perfect_crystal": {"nearest_atoms": "4 As at 2.46 Å", "ang_off_its_site": 0.0, "host_atoms_that_moved_over_0.3_bonds": 0, "Lowdin_charge_e": 0.25, "moment_added_to_the_cell_muB": 0.0, "charge_correction_eV": 0.06, "atoms": ["Ge 0.00 0.00 0.00", "As 0.00 2.46 0.00", "As -2.32 -0.82 0.00", "As 1.16 -0.82 -2.01", "As 1.16 -0.82 2.01", "Ga -3.47 0.02 -2.03", "Ga -1.17 3.27 -2.03", "Ga -3.47 0.02 2.03", "Ga -1.18 3.27 2.03", "Ga 2.35 3.27 0.00", "Ga 1.15 -3.31 -1.99", "Ga 3.50 0.02 -1.99", "Ga 1.15 -3.30 1.99", "Ga 3.50 0.02 1.99", "Ga -0.03 0.02 -4.03", "Ga -2.30 -3.31 0.00", "Ga -0.03 0.02 4.03"]}}, "run_times": ["r²SCAN relaxation of the host alone in the dipole's cell, with a search for lower electronic states, in our DFT code (576 atoms): 45 s on one H200.", "a search of a defect's sites and shapes, with the learned potential PET-MAD, 2 runs (576 atoms): 198 to 284 s each on 16 vCPUs (AMD EPYC).", "r²SCAN relaxation of the defect in the dipole's cell, with a search for lower electronic states, in our DFT code, 26 runs (576 atoms): 47 to 392 s each on one H100.", "relaxations with a learned potential, and not DFT, 8 runs (576 atoms): 2 to 14 s each on one shared H100.", "r²SCAN relaxation of the host after the guest has left, in the dipole's cell, with a search for lower electronic states, in our DFT code, 4 runs (576 atoms): 63 to 69 s each on one H100.", "HSE06 single point of the defect in the dipole's cell, with a search for lower electronic states, in our DFT code, 4 runs (576 atoms): 98 to 102 s each on one H100.", "HSE06 single point of the host alone in the dipole's cell, with a search for lower electronic states, in our DFT code (576 atoms): 92 s on one H200.", "r²SCAN relaxation of carriers that the clean core traps, in the dipole's cell, with a search for lower electronic states, in our DFT code, 5 runs (576 atoms): 67 to 129 s each on one H100.", "r²SCAN relaxation of carriers that the clean core traps, in the dipole's cell, with a search for lower electronic states, in our DFT code (576 atoms): 73 s on one H200.", "dielectric-dependent r²SCAN hybrid single point of the defect in the dipole's cell, with a search for lower electronic states, in our DFT code (576 atoms): 129 s on one H100.", "dielectric-dependent r²SCAN hybrid single point of the host alone in the dipole's cell, with a search for lower electronic states, in our DFT code (576 atoms): 111 s on one H200.", "r²SCAN relaxation of the host alone in the perfect supercell, with a search for lower electronic states, in our DFT code (576 atoms): 41 s on one H100.", "r²SCAN relaxation of the defect in the perfect supercell, with a search for lower electronic states, in our DFT code, 6 runs (576 atoms): 44 to 150 s each on one H100.", "HSE06 single point of the defect in the perfect supercell, with a search for lower electronic states, in our DFT code, 2 runs (576 atoms): 98 to 116 s each on one H100.", "HSE06 single point of the host alone in the perfect supercell, with a search for lower electronic states, in our DFT code (576 atoms): 87 s on one H200.", "dielectric-dependent r²SCAN hybrid single point of the defect in the perfect supercell, with a search for lower electronic states, in our DFT code (576 atoms): 123 s on one H100.", "dielectric-dependent r²SCAN hybrid single point of the host alone in the perfect supercell, with a search for lower electronic states, in our DFT code (576 atoms): 114 s on one H200."]}